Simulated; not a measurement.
{"title": "Selective deposition: binding and first reactions of hexyne [3-hexyne] on bare Ru(0001)", "notation": "A star marks what is bound to the surface.", "series": [{"series": "Selective deposition: hexyne [3-hexyne] on each surface", "what_changes": "the surface"}, {"series": "Selective deposition: each inhibitor on bare Ru(0001)", "what_changes": "the inhibitor"}], "method": {"slab": "The slab was cut from the bulk crystal, with 4 atomic layers. The lowest 2 are held at the bulk's places. For this record DFT relaxed all but the 32 held atoms of the slab's 64 (Ru₆₄), in a periodic cell of 10.79 by 10.79 Å at 120° (1.01 nm²) that is 27.5 Å high.", "dft": "Plane-wave PAW DFT, with a cutoff of 510 eV (around which the plane waves fade out), a 3×3 mesh of k-points shifted from Γ by 0.5 and 0.5 of a step, Gaussian smearing of 0.2 eV and a dipole correction. Each gas is one molecule in a box, at the same cutoff. Structures were converged on r²SCAN+rVV10's own forces, to 0.03 eV/Å unless a doubt says otherwise, by our optimiser, in which a learned potential only chooses the next point. Each energy is then a single point with a search for lower electronic states, magnetic ones included. The values in optB88-vdW, rev-vdW-DF2 and RPBE are such single points on r²SCAN+rVV10's structures, and not those methods' own minima or saddles. RPBE has no dispersion term, so can put a state that dispersion binds, as it does a large adsorbed molecule, far too high.", "search_for_poses": "Poses of the whole molecule were proposed by the learned potential PET-MAD-S 1.6.0 and another learned potential, from 240 starts and by brief heating. DFT relaxed 5 of the lowest. The bound state is the lowest that stayed whole, of those and of the reactions' own starts, and a lower one may exist.", "search_for_reactions": "The sorts of reaction were chosen by rule, from the molecule's groups and the face's sites. Each was searched with the potential PET-MAD (PET-MAD-S 1.6, learned from r²SCAN without spin), with D3(BJ) added, from many docked starts at a few sites of each kind and from the lowest poses, by climbing from half-made bonds and by driving them. DFT followed the likeliest paths of the likeliest sorts, going by their tops and by how firmly their products are held. A product is its own path's, and a lower one may lie at another site. A saddle has a negative curvature in DFT, and was followed down on both sides. No barrier was searched for between the gas, the bound state and a path's own start. A lower path, or another reaction altogether, may exist.", "warnings": "The optimiser's points go through the program's interface for dynamics, which can warn of a trajectory's energy whenever the search jumps to an unrelated structure. A real change of electronic state at a given structure shows against its single point, and is then listed as a doubt.", "states": "All of these are r²SCAN+rVV10's, unless a key names another method. An atom's number is its place in the cell, and a bonded neighbour is any atom within about 1.3 times the sum of the covalent radii, which at a saddle can be a mere contact. Energies count from the surface before the step, with any arriving gas far away. An imaginary wavenumber is from DFT's curvature along a direction that the optimiser's model gave, so its size is a lower limit. Where a molecule has no bound empty level, its LUMO is a state of its box. A d band's centre is taken from 10 eV below the Fermi level to 5 eV above. The dipole is the whole cell's, and is positive where its positive end is on top. Lists of vibrations hold the other atoms still, and so can give a smaller imaginary one. Positions are those of the molecule and the atoms that hold it, with the vacuum along +z."}, "known_errors": ["This method's transition states missed our check against measurements: r²SCAN+rVV10 put 18 of 19, mostly of small molecules on silicon and metals, lower against the gas than experiments do, and was off by 0.38 eV on average (76% of their mean size, or 3.7 decades in a rate at 250 °C), and rev-vdW-DF2 by 0.30 eV (59%). A second check judged r²SCAN+rVV10's mean errors by pass marks that we fixed beforehand. Its measurements are mostly of small molecules, and its desorptions mostly of weakly bound ones, near 200 K. The 55 free-energy barriers to desorption from metals were 22% off, mostly too high, which passes, but is no better than guessing one value for all (rev-vdW-DF2 was 30% off, mostly too low, and misses). Without Au and Ag r²SCAN+rVV10's error is 32%, which would miss. The 31 on bare oxides and graphite were 18% off, which passes (rev-vdW-DF2 was 29% off, and misses). The 20 prefactors of desorption were 1.5 decades off, mostly too high, which only just passes, but is no better than guessing one value for all. The 16 free-energy barriers to a first reaction on metals were 26% off, mostly too low, which misses (rev-vdW-DF2 was 26% off, mostly too low, and misses). The 14 free-energy barriers to a layer's decomposition on metals were 51% off, mostly too high, which misses, and is no better than guessing one value for all (rev-vdW-DF2 was 50% off, and misses). The worst was four times too high, in a perfect layer that left its fragments no free site, and 3 more layers gave no value. The 10 chances that a precursor reacts at a collision were 4.2 decades off, too high in 8, which misses, and is no better than guessing one value for all (rev-vdW-DF2 was 4.0 decades off, too high in 8, and misses). About half of those references are our estimates from the dose that saturates a face, whereas the calculation is for its best site. The 12 chances that H₂ or CH₄ reacts at a collision with a metal were 1.6 decades off, too high in 12, which passes (rev-vdW-DF2 was 1.0 decades off, too high in 10, and passes). The 43 full layers' densities were 27% off, which misses. On metals the outcome was right for 42 of 43 molecules that react on heating, and 18 of 27 that leave whole, which misses. Another 5 of its slowest cases hadn't ended. No rate was checked for a precursor of Mo, Ru or Hf, on a native oxide, or for any precursor on a layer.", "In r²SCAN+rVV10, 39 bound states moved by 0.02 eV on average (1% of the binding), and by 0.2 eV at most. The tops of 34 fastest reactions moved by 0.11 eV (11% of the barrier): four were lower by 0.1 to 0.5 eV, and three were higher, the worst by 0.8 and 1.2 eV. Once a slower reaction's top fell by 0.5 eV, which made it the fastest. Both searches share their potentials and their rules for sites, so they can miss the same path.", "Outside the rates, energies are electronic ones, extrapolated to no smearing, with no zero-point, thermal or entropy terms and no spin–orbit coupling. They hold for this slab and coverage, and the slab's size wasn't varied for this case.", "The face is one ideal slab, without steps, defects or impurities other than any that its description names, and it carries one such molecule in each cell.", "These are calculated steps on ideal slabs, and no forecast of whether or where a film grows, even where the methods agree. A rule that we built on such steps called 22 of 50 published cases of selective deposition rightly (44%), where always saying “no selectivity” gets 25."], "binding": {"value": {"quantity": "adsorption energy, which is negative where it binds. With its sign turned it's the barrier to desorption, if none lies in the way of adsorption", "eV": {"r²SCAN+rVV10": -3.57, "optB88-vdW": -3.04, "rev-vdW-DF2": -3.21, "RPBE": -1.53}, "agreement": "The slab's 3 methods with dispersion agree on the sign, and span 0.53 eV, or 15% of r²SCAN+rVV10's value. RPBE, without dispersion, has the same sign as r²SCAN+rVV10."}, "relaxed_poses_above_the_lowest_in_r²SCAN+rVV10_eV": "0.00, 0.00, 0.01, 0.01, 0.19. These are the relaxations' own energies, before any search for a lower magnetic state.", "held_by": "6 bonds between its C and the face's Ru", "shortest_distances_Å": {"its C to the face's Ru": 2.1}, "its_most_stretched_bond": "C–C, by 18%", "states": {"the surface alone": {"bonded_neighbours_Å": {"Ru49": "9 Ru at 2.57 to 2.70", "Ru53": "9 Ru at 2.57 to 2.70"}, "bader_charges_e": {"Ru49": -0.06, "Ru53": -0.06}, "work_function_eV": 5.15, "d_band_centres_from_the_fermi_level_eV": {"Ru49": -1.65, "Ru53": -1.65}, "dipole_e_Å": 0.02}, "the free molecule": {"bonded_neighbours_Å": {"C65": "H73 1.09, H71 1.09, H72 1.09, C66 1.53", "C67": "C68 1.21, C66 1.45"}, "bader_charges_e": {"C65": 0.06, "C67": -0.21}, "homo_lumo_gap_eV": {"r²SCAN+rVV10": 5.93}}, "the bound molecule": {"bonded_neighbours_Å": {"Ru49": "C67 2.10, C68 2.24, 9 Ru at 2.59 to 2.88", "Ru53": "C67 2.13, C68 2.23, 9 Ru at 2.60 to 2.88", "C65": "H73 1.09, H72 1.09, H71 1.09, C66 1.52", "C67": "C68 1.42, C66 1.51, Ru49 2.10, Ru53 2.13, Ru54 2.22"}, "bader_charges_e": {"Ru49": 0.15, "Ru53": 0.14, "C65": 0.04, "C67": -0.43, "sum over the atoms from the gas": -0.62}, "work_function_eV": 4.16, "dipole_e_Å": 0.57}}, "vibrations": {"method": "r²SCAN+rVV10, harmonic, with imaginary wavenumbers written as negative", "moving_atoms": "C6H10", "zero_point_energy_less_the_reactants_eV": -0.04, "wavenumbers_per_cm": [3114, 3093, 3078, 3066, 3041, 3014, 2991, 2991, 2984, 2604, 1489, 1481, 1475, 1471, 1465, 1453, 1389, 1384, 1303, 1296, 1274, 1256, 1249, 1105, 1074, 1066, 1059, 1046, 984, 917, 798, 774, 730, 624, 522, 489, 335, 285, 249, 236, 206, 188, 164, 154, 116, 89, 75, 50]}, "positions_Å": "Ru49 1.25 0.74 12.37; Ru52 2.70 -1.49 12.35; Ru53 4.12 0.75 12.38; Ru54 2.70 3.15 12.38; C65 1.39 2.54 15.69; C66 2.67 2.46 14.87; C67 2.66 1.42 13.78; C68 2.69 0.01 13.92; C69 2.70 -0.65 15.29; C70 1.34 -1.23 15.68; H71 0.52 2.70 15.04; H72 1.44 3.36 16.40; H73 1.22 1.61 16.25; H74 3.56 2.30 15.49; H75 2.85 3.49 14.44; H76 3.44 -1.45 15.29; H77 3.02 0.08 16.03; H78 0.55 -0.48 15.58; H79 1.35 -1.59 16.71; H80 1.07 -2.06 15.02"}, "reactions": [{"sort": "scission of one of its C–H bonds", "equation": "hexyne → C₆H₉* + H*, by C–H scission", "reacting_bonds": {"where_the_path's_search_began": "at a C bonded to two C and two H, over one Ru atom", "bonds_to_break": ["C66–H75"], "pairs_that_the_search_drew_together": ["H75–Ru54", "C66–Ru54"]}, "outcome": "One saddle was found on the path. The product has a lower form, which a learned potential found and DFT relaxed, and the way to it wasn't calculated. The reaction energy is that form's.", "values": [{"quantity": "barrier, from the bound molecule to the highest saddle", "eV": {"r²SCAN+rVV10": 0.36, "optB88-vdW": 0.42, "rev-vdW-DF2": 0.35, "RPBE": 0.42}, "agreement": "The slab's 3 methods with dispersion span 0.07 eV, or 19% of r²SCAN+rVV10's value."}, {"quantity": "energy of the highest saddle, from the reactants apart", "eV": {"r²SCAN+rVV10": -3.21, "optB88-vdW": -2.62, "rev-vdW-DF2": -2.86, "RPBE": -1.11}, "agreement": "The slab's 3 methods with dispersion agree on the sign, and span 0.59 eV, or 18% of r²SCAN+rVV10's value. RPBE, without dispersion, has the same sign as r²SCAN+rVV10."}, {"quantity": "reaction energy with all the products on the surface, from the reactants apart", "eV": {"r²SCAN+rVV10": -3.83, "optB88-vdW": -3.21, "rev-vdW-DF2": -3.44, "RPBE": -1.67}, "agreement": "The slab's 3 methods with dispersion agree on the sign, and span 0.62 eV, or 16% of r²SCAN+rVV10's value. RPBE, without dispersion, has the same sign as r²SCAN+rVV10."}], "notes": ["In the potential, 1 of the 34 paths that were found reached the product with no saddle."], "states": [{"state": "the path's start", "is": "a minimum", "energy_eV": -3.57, "lengths_Å": {"C66–H75": 1.13, "H75–Ru54": 2.06, "C66–Ru54": 2.56}, "bonded_neighbours_Å": {"Ru54": "C67 2.22, 9 Ru at 2.61 to 2.81", "C66": "H74 1.10, H75 1.13, C67 1.51, C65 1.52", "H75": "C66 1.13"}, "bader_charges_e": {"Ru54": 0.12, "C66": 0.03, "H75": -0.02, "sum over the atoms from the gas": -0.62}, "work_function_eV": 4.16, "dipole_e_Å": 0.57, "other_bonds_since_the_reactants": "Ru49–C67, Ru49–C68, Ru52–C68, Ru53–C67, Ru53–C68 and Ru54–C67 formed"}, {"state": "the saddle", "is": "a saddle", "energy_eV": -3.21, "lengths_Å": {"C66–H75": 1.59, "H75–Ru54": 1.67, "C66–Ru54": 2.25}, "imaginary_wavenumber_per_cm": 946, "bonded_neighbours_Å": {"Ru54": "H75 1.67, C67 2.16, C66 2.25, 9 Ru at 2.66 to 2.80", "C66": "H74 1.09, C67 1.45, C65 1.51, Ru54 2.25", "H75": "Ru54 1.67"}, "bader_charges_e": {"Ru54": 0.15, "C66": -0.05, "H75": -0.06, "sum over the atoms from the gas": -0.67}, "work_function_eV": 4.14, "dipole_e_Å": 0.58, "other_bonds_since_the_reactants": "Ru49–C67, Ru49–C68, Ru52–C68, Ru53–C67, Ru53–C68 and Ru54–C67 formed"}, {"state": "the path's end", "is": "a minimum", "energy_eV": -3.73, "lengths_Å": {"C66–H75": 2.46, "H75–Ru54": 1.82, "C66–Ru54": 2.19}, "bonded_neighbours_Å": {"Ru54": "H75 1.82, C66 2.19, C67 2.19, 9 Ru at 2.69 to 2.78", "C66": "H74 1.09, C67 1.43, C65 1.51, Ru54 2.19", "H75": "Ru54 1.82, Ru59 1.88, Ru55 1.89"}, "bader_charges_e": {"Ru54": 0.23, "C66": -0.07, "H75": -0.25, "sum over the atoms from the gas": -0.9}, "work_function_eV": 4.28, "dipole_e_Å": 0.5, "other_bonds_since_the_reactants": "Ru49–C67, Ru49–C68, Ru52–C68, Ru53–C67, Ru53–C68, Ru54–C67, Ru55–H75 and Ru59–H75 formed"}, {"state": "the settled product", "bonded_neighbours_Å": {"Ru54": "C67 2.17, C66 2.18, 9 Ru at 2.62 to 2.79", "C66": "H74 1.09, C67 1.44, C65 1.51, Ru54 2.18", "H75": "Ru56 1.89, Ru55 1.89, Ru60 1.91"}, "bader_charges_e": {"Ru54": 0.17, "C66": -0.08, "H75": -0.29}, "work_function_eV": 4.31, "dipole_e_Å": 0.48}], "vibrations_at_its_top": {"method": "r²SCAN+rVV10, harmonic, with imaginary wavenumbers written as negative", "moving_atoms": "C6H10Ru", "zero_point_energy_less_the_reactants_eV": -0.19, "wavenumbers_per_cm": [3098, 3086, 3069, 3068, 3045, 3044, 2991, 2982, 2975, 1853, 1482, 1474, 1468, 1460, 1455, 1388, 1383, 1345, 1301, 1275, 1263, 1114, 1095, 1086, 1063, 1050, 1012, 975, 916, 799, 743, 658, 537, 525, 461, 404, 328, 280, 266, 208, 206, 196, 181, 172, 153, 145, 114, 92, 69, 64, -950]}, "positions_Å": {"the saddle": "Ru49 1.24 0.74 12.36; Ru52 2.69 -1.48 12.36; Ru53 4.14 0.74 12.38; Ru54 2.69 3.14 12.43; C65 1.47 2.94 15.45; C66 2.68 2.62 14.62; C67 2.68 1.44 13.76; C68 2.69 0.02 13.91; C69 2.65 -0.58 15.30; C70 1.23 -0.88 15.76; H71 0.54 2.70 14.91; H72 1.44 3.99 15.73; H73 1.48 2.34 16.37; H74 3.63 2.77 15.14; H75 2.89 3.99 13.85; H76 3.24 -1.50 15.32; H77 3.13 0.12 15.99; H78 0.60 0.01 15.70; H79 1.22 -1.25 16.78; H80 0.77 -1.64 15.12", "the settled product": "Ru49 1.25 0.74 12.35; Ru52 2.69 -1.48 12.36; Ru53 4.14 0.75 12.37; Ru54 2.69 3.12 12.37; Ru55 1.35 5.44 12.32; Ru56 5.40 -1.56 12.33; Ru60 2.71 7.79 12.31; C65 1.46 3.08 15.32; C66 2.67 2.68 14.50; C67 2.69 1.45 13.76; C68 2.68 0.03 13.91; C69 2.63 -0.57 15.30; C70 1.20 -0.78 15.77; H71 1.42 4.16 15.46; H72 1.49 2.61 16.31; H73 0.53 2.77 14.83; H74 3.62 2.97 14.95; H75 1.35 7.00 13.39; H76 3.17 -1.52 15.31; H77 3.16 0.11 15.98; H78 0.69 -1.51 15.14; H79 0.62 0.15 15.73; H80 1.18 -1.15 16.80"}}], "rates": {"about": "Rates are by transition-state theory, from each named method's energies on r²SCAN+rVV10's structures, with a value for each temperature. The spread is the range of the methods' logarithms. rev-vdW-DF2 and optB88-vdW are close kin, so their agreement shows little. Gases are ideal, with their translation, rigid rotation, symmetry number and spin. Calculated vibrations are r²SCAN+rVV10's harmonic ones, of the whole molecule and of the surface's light atoms that it engages. A small imaginary one counts as real, and any under 50 cm⁻¹ is raised to that. Every site is taken to cover 0.2 nm², to match the calculated one, to ignore its neighbours and to trap each molecule that strikes it while it's empty. Desorption follows from that by detailed balance. “At once” marks a constant over kT/h, about 10¹³ s⁻¹, where this theory fails and no spread is given. A reaction's rate is how fast an unreacted site is converted for good, if that were its only reaction. A product can fall back until its by-product leaves, or until a further step uses it up, which is assumed to take a second. Only the time that a site spends unreacted is counted, so a rate can exceed that step's. An H atom that splits off an arriving molecule on a metal is assumed not to return. The rate includes the wait for a molecule, so it can't exceed the collisions, and methods that all reach that limit may still differ on the barrier. Tunnelling, other conformers and a weakly bound molecule's free gliding are left out, so the spread isn't the whole error. These are single steps on an ideal face, and not rates of growth.", "celsius": [150, 250, 350, 450], "gas_pressure_Pa": 10, "log10_collisions_with_a_site_per_second": [4.5, 4.4, 4.4, 4.3], "the_whole_molecule": {"vibrations": "calculated", "entropy_of_adsorption_J_per_mol_K_at_250_C_and_1_bar": -203, "desorption": {"log10_prefactor_per_second_at_250_C": 18.8, "arrhenius_activation_energy_eV_at_250_C": {"r²SCAN+rVV10": 3.57, "rev-vdW-DF2": 3.2, "optB88-vdW": 3.03}, "log10_rate_constant_per_second": {"r²SCAN+rVV10": [-23.7, -15.5, -10.0, -6.1], "rev-vdW-DF2": [-19.3, -12.0, -7.1, -3.5], "optB88-vdW": [-17.3, -10.4, -5.7, -2.4], "spread": [6.4, 5.1, 4.3, 3.7]}}, "log10_share_of_sites_taken_if_it_did_not_react": {"r²SCAN+rVV10": [0.0, 0.0, 0.0, 0.0], "rev-vdW-DF2": [0.0, 0.0, 0.0, 0.0], "optB88-vdW": [0.0, 0.0, 0.0, 0.0], "spread": [0.0, 0.0, 0.0, 0.0]}}, "reactions": [{"equation": "hexyne → C₆H₉* + H*, by C–H scission", "note": "By r²SCAN+rVV10 at 250 °C its H could return within a second, so its rate holds only if that H is carried off.", "vibrations": "calculated", "over_its_transition_state_from_the_bound_molecule": {"log10_prefactor_per_second_at_250_C": 13.2, "arrhenius_activation_energy_eV_at_250_C": {"r²SCAN+rVV10": 0.25, "rev-vdW-DF2": 0.24, "optB88-vdW": 0.32}, "log10_rate_constant_per_second": {"r²SCAN+rVV10": [10.1, 10.7, 11.1, 11.4], "rev-vdW-DF2": [10.3, 10.8, 11.2, 11.5], "optB88-vdW": [9.4, 10.1, 10.6, 11.0], "spread": [0.9, 0.7, 0.6, 0.5]}}, "log10_reverse_rate_constant_per_second": {"r²SCAN+rVV10": [5.4, 6.9, 7.9, 8.7], "rev-vdW-DF2": [5.9, 7.3, 8.3, 8.9], "optB88-vdW": [5.8, 7.2, 8.2, 8.9], "spread": [0.5, 0.4, 0.4, 0.2]}, "log10_chance_that_a_colliding_molecule_reacts_before_it_leaves": {"r²SCAN+rVV10": [0.0, 0.0, 0.0, 0.0], "rev-vdW-DF2": [0.0, 0.0, 0.0, 0.0], "optB88-vdW": [0.0, 0.0, 0.0, 0.0], "spread": [0.0, 0.0, 0.0, 0.0]}, "log10_rate_per_site_per_second": {"r²SCAN+rVV10": [4.5, 4.4, 4.4, 4.3], "rev-vdW-DF2": [4.5, 4.4, 4.4, 4.3], "optB88-vdW": [4.5, 4.4, 4.4, 4.3], "spread": [0.0, 0.0, 0.0, 0.0]}}]}, "run_times": ["placing of the adsorbate's starts, by geometry alone: 3 s on 4 vCPUs (AMD EPYC).", "relaxations with a learned potential, and not DFT, 2 runs (80 atoms): 2 to 43 s each on one shared H100.", "anneals by molecular dynamics, and relaxations with a learned potential, and not DFT, 2 runs (80 atoms): 31 to 62 s each on one shared H100.", "search for poses with the learned potential PET-MAD-S 1.6.0 and D3 (80 atoms): 922 s on 16 vCPUs (AMD EPYC).", "r²SCAN+rVV10 relaxation, with the learned potential PET-MAD choosing the steps, 7 runs (64 to 80 atoms): 88 to 249 s each on 16 vCPUs (AMD EPYC).", "r²SCAN+rVV10 single point, with a search for lower electronic states, 6 runs (64 to 80 atoms): 549 to 1,042 s each on 16 vCPUs (AMD EPYC, Intel Xeon).", "r²SCAN+rVV10 relaxation of a molecule in the DFT code, with the learned potential PET-MAD choosing the steps (16 atoms): 26 s on 8 vCPUs (AMD EPYC).", "r²SCAN+rVV10 single point of a molecule in the DFT code, with a search for lower electronic states (16 atoms): 24 s on 8 vCPUs (AMD EPYC).", "search for the step's paths with the learned potential PET-MAD and D3(BJ) (80 atoms): 3,481 s on 16 vCPUs (AMD EPYC).", "r²SCAN+rVV10 search for saddles and their ends in the DFT code, with the learned potential PET-MAD choosing the steps (80 atoms): 2,253 s on 16 vCPUs (AMD EPYC).", "rev-vdW-DF2 single point, with a search for lower electronic states, 3 runs (64 to 80 atoms): 237 to 263 s each on 16 vCPUs (AMD EPYC).", "optB88-vdW single point, with a search for lower electronic states, 3 runs (64 to 80 atoms): 221 to 267 s each on 16 vCPUs (AMD EPYC).", "RPBE single point, with a search for lower electronic states, 3 runs (64 to 80 atoms): 198 to 368 s each on 16 vCPUs (AMD EPYC, Intel Xeon).", "rev-vdW-DF2 single point of a molecule in the DFT code, with a search for lower electronic states (16 atoms): 23 s on 8 vCPUs (AMD EPYC).", "optB88-vdW single point of a molecule in the DFT code, with a search for lower electronic states (16 atoms): 21 s on 8 vCPUs (AMD EPYC).", "RPBE single point of a molecule in the DFT code, with a search for lower electronic states (16 atoms): 11 s on 8 vCPUs (AMD EPYC).", "rev-vdW-DF2 single points on 3 structures in the DFT code, with a search for lower electronic states (80 atoms): 1,189 s on 16 vCPUs (Intel Xeon).", "optB88-vdW single points on 3 structures in the DFT code, with a search for lower electronic states (80 atoms): 1,309 s on 16 vCPUs (AMD EPYC).", "RPBE single points on 3 structures in the DFT code, with a search for lower electronic states (80 atoms): 1,131 s on 16 vCPUs (Intel Xeon).", "r²SCAN+rVV10 force constants by finite differences in the DFT code, 7 runs (64 to 80 atoms): 234 to 1,949 s each on 16 vCPUs (AMD EPYC).", "r²SCAN+rVV10 force constants by finite differences in the DFT code (16 atoms): 395 s on 8 vCPUs (AMD EPYC)."]}